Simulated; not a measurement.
{"formula": "SrAgF4", "space_group": "C2/m", "property": "lattice thermal conductivity", "of": {"temperature_K": 300}, "method": {"name": "the phonons' Boltzmann equation with three-phonon, four-phonon and isotope scattering but none by spins, and wave-like tunnelling between branches, on forces from r²SCAN", "program": "The DFT code, phono3py 4.13 and FourPhonon 1.3, with our own scripts for the force constants", "known_error": "In our test of r²SCAN near 300 K on 7 crystals with such strongly damped phonons, it was typically a factor of 1.4 from the measured value, and mostly too low. None of those was a metal or a magnet, or held hydrogen."}, "notes": ["The crystal is taken as perfectly ordered, and any mixing of its elements on one kind of site, as in a solid solution, would usually lower the conductivity, and greatly if their masses differ widely.", "The conductivity is a mean over directions, for the perfect lattice as it is at 0 K, whether or not that survives to this temperature.", "The force constants were fitted to the forces in 118 randomly displaced supercells, with Born charges found by perturbation theory with PBEsol+U, on the crystal as relaxed in that, with a U of 5 eV on Ag.", "The strongest bonds set the cubic forces' share, which says little of a loosely held atom.", "The carriers' medians are weighted by the heat that each mode carries, and that of the free path needn't be the product of the other two. These medians follow whichever modes still carry the heat, so more scattering can raise them.", "The carriers' speed along a direction is only its part that way, and the figures that name no direction are of the mean.", "Branches are counted from the lowest at each wavevector.", "The phonons' mesh has 2,178 wavevectors, and a listed mode's share of the heat is that of all its equivalent wavevectors together. The modes nearest Γ also stand for the longer waves that the mesh misses, so their shares, and those of the lowest frequencies, depend on the mesh. The four-phonon rates are sampled at random, so the lifetime and share of a mode that is scattered mostly that way can be far off.", "Tunnelling between branches is in the conductivity, and is left out of the shares of the heat and of the medians.", "The heat capacity and the diffusivity too are the vibrations' alone.", "Wavevectors q are in the reciprocal axes of the conventional cell.", "The remaining notes are on the crystal's structure and ground state.", "r²SCAN can choose the wrong magnetic order, or give one to a crystal that really has none."], "caution": "Some of these results are doubtful; see the notes after them.", "values": {"conductivity_W_per_m_K": 3.2, "conductivity_by_axis_W_per_m_K": {"a": 2.9, "b": 3.0, "c": 3.3}, "principal_conductivities_W_per_m_K": [2.2, 3.0, 4.5], "isotopically_pure_conductivity_W_per_m_K": 3.2, "conductivity_in_100_nm_grains_W_per_m_K": 2.4, "conductivity_by_axis_within_one_100_nm_grain_W_per_m_K": {"a": 2.2, "b": 2.2, "c": 2.5}, "frequency_below_which_heat_is_carried_in_100_nm_grains_cm-1": {"50%": 61, "90%": 229}, "percent_of_heat_by_the_lowest_three_branches_in_100_nm_grains": 68, "lattice_thermal_diffusivity_mm2_per_s": 1.3, "isochoric_heat_capacity_MJ_per_m3_K": 2.4, "heat_carriers": {"median_free_path_nm": 19, "median_speed_km_per_s": 2.2, "median_lifetime_ps": 8.1, "percent_of_heat_capacity_that_carries_half_the_heat": 1.2}, "heat_carriers_along_the_best_direction": {"median_speed_km_per_s": 1.8, "median_lifetime_ps": 6.8, "percent_of_heat_capacity_that_carries_half_the_heat": 0.89}, "heat_carriers_along_the_worst_direction": {"median_speed_km_per_s": 1.4, "median_lifetime_ps": 8.8, "percent_of_heat_capacity_that_carries_half_the_heat": 0.6}, "frequency_below_which_heat_is_carried_cm-1": {"50%": 49, "90%": 191}, "percent_of_heat_by_frequency_cm-1": {"0 to 50": 52, "50 to 100": 25, "100 to 150": 8, "150 to 200": 5, "200 to 250": 4, "250 to 300": 2, "over 300": 4}, "percent_of_heat_by_branch": {"1": 23, "2": 31, "3": 22, "4": 4, "5": 3, "6": 3, "7 to 18": 14}, "modes_that_carry_the_most_heat": [{"branch": 3, "at": "q = (0, 0, 1/11)", "equivalent_wavevectors": 2, "frequency_cm-1": 26, "speed_km_per_s": 4.8, "lifetime_ps": 39, "percent_of_heat": 2.2}, {"branch": 3, "at": "q = (1/9, 0, 0)", "equivalent_wavevectors": 2, "frequency_cm-1": 28, "speed_km_per_s": 4.5, "lifetime_ps": 31, "percent_of_heat": 1.9}, {"branch": 2, "at": "q = (0, 1/11, 1/11)", "equivalent_wavevectors": 4, "frequency_cm-1": 20, "speed_km_per_s": 2.7, "lifetime_ps": 61, "percent_of_heat": 1.8}, {"branch": 3, "at": "q = (0, 1/11, 0)", "equivalent_wavevectors": 2, "frequency_cm-1": 22, "speed_km_per_s": 4.1, "lifetime_ps": 40, "percent_of_heat": 1.5}, {"branch": 2, "at": "q = (1/9, 1/11, 0)", "equivalent_wavevectors": 4, "frequency_cm-1": 22, "speed_km_per_s": 2.7, "lifetime_ps": 43, "percent_of_heat": 1.4}, {"branch": 1, "at": "q = (1/9, 1/11, 0)", "equivalent_wavevectors": 4, "frequency_cm-1": 18, "speed_km_per_s": 2.2, "lifetime_ps": 61, "percent_of_heat": 1.4}, {"branch": 2, "at": "q = (0, 1/11, 0)", "equivalent_wavevectors": 2, "frequency_cm-1": 13, "speed_km_per_s": 2.5, "lifetime_ps": 88, "percent_of_heat": 1.2}, {"branch": 2, "at": "q = (1/9, 0, 0)", "equivalent_wavevectors": 2, "frequency_cm-1": 15, "speed_km_per_s": 2.3, "lifetime_ps": 79, "percent_of_heat": 1.2}], "heat_capacity_weighted_anharmonic_linewidth_percent_of_frequency": 4.3, "cubic_forces_at_classical_thermal_displacements_percent_of_harmonic": 25, "four_phonon_percent_of_heat_carrying_phonons_scattering": 16, "tunnelling_percent_of_conductivity": 8}, "structure": {"cell": {"a": 5.868, "b": 5.796, "c": 5.549, "beta": 99.98}, "sites": [["Ag", "2a", 0, 0, 0], ["Sr", "2d", 0, 0.5, 0.5], ["F", "8j", 0.1891, 0.2379, 0.2428]], "relaxed_in": "r²SCAN", "starting_structure": "a calculated one from the Alexandria database"}, "ground_state": {"method": "r²SCAN", "program": "dft", "energy_above_hull_meV_per_atom": 26, "magnetic_order": "antiferromagnetic"}, "notes_on_the_results": {"notes": ["Those differ slightly, which adds to the error of any difference between the runs, and can by itself fail a check.", "The direction of the lowest principal value lies 34° from a.", "The forces are those of the antiferromagnetic state that was calculated, at 0 K. Its spins then have less symmetry than the crystal, so the fit averages the force constants over their domains, and misses the harmonic forces by 1.6%. Heat that the spins carry is left out, and so is their scattering of phonons. That scattering would lower the lattice's part, above all where the spins are disordered. In our test at 300 K, MnF₂, MnO and MnTe, and NiO and Fe₂O₃ with a U, came out at 0.7 to 1.4 times their measured conductivities, but Cr₂O₃ at 3.4 times.", "The conductivity would be 20% higher without four-phonon scattering, and 1% lower in the relaxation-time approximation.", "Our own correction for the longest sound waves, which phono3py's mesh samples poorly, gives 10% of the conductivity.", "The grains' walls are taken to scatter every phonon. The conductivity in grains includes 0.24 W/(m K) of tunnelling, which was calculated again with the walls' scattering added to the modes' widths. The values by axis within one grain include tunnelling.", "Tunnelling isn't calculated again for the mean values without four-phonon scattering and with one isotope of each element, but is held at 0.24 W/(m K).", "By the fitted force constants, the lowest optical mode at Γ is 97 cm⁻¹, moving the atoms mostly along a, with 58% of its kinetic energy on Ag, 31% on Sr and 10% on F; and the lowest mode of the waves that double the cell, at the zone-boundary point q = (1, 0, 0), is 29 cm⁻¹, moving the atoms mostly along b, with 55% of its kinetic energy on Ag and 44% on F. Under 40 cm⁻¹ the fit can be off by tens of cm⁻¹, and can hide a weak instability. A mode can be low because its atoms are heavy, so these shares needn't show which atom is held most loosely.", "At 300 K its phonons are strongly damped. Heat then also shifts their frequencies, which is left out, and can change the value by a third or more.", "A separate calculation of its harmonic spectrum, by frozen waves, found no imaginary mode at its own wavevectors.", "The remaining notes are on the crystal's structure and ground state.", "The crystal lies 26 meV per atom above another structure of this formula, one built by analogy with a form of SrCuF₄, in space group I4/mcm.", "Without a U, the gap in r²SCAN of a compound with moments on an open d shell can be several times too narrow."]}, "run_times": {"this_property": ["Drawing of randomly displaced supercells: 2 s on 4 vCPUs (AMD EPYC).", "r²SCAN single point, 121 runs (spin-polarised): from 8 s (36 atoms, 8 k-points) to 49 s (60 atoms, 3×3×3 k-mesh) on 16 vCPUs (AMD EPYC), summing to 36 min.", "r²SCAN single point (60 atoms, 8 k-points, spin-polarised): 81 s on 16 vCPUs (AMD EPYC).", "PBEsol+U single point, 4 runs (12 atoms, spin-polarised): from 6 s (30 k-points, light settings) to 14 s (60 k-points) on 4 vCPUs (AMD EPYC), summing to 43 s.", "PBEsol+U single point (12 atoms, 216 k-points, spin-polarised): 12 s on 16 vCPUs (AMD EPYC).", "PBEsol+U search for the lowest filling of the orbitals, 2 runs (12 atoms, 18 k-points, spin-polarised, light settings): 5 to 6 s each on 4 vCPUs (AMD EPYC).", "PBEsol+U relaxation (12 atoms, 60 k-points, spin-polarised, 5 steps): 9 s on 16 vCPUs (AMD EPYC).", "PBEsol+U single point with band energies, 2 runs (12 atoms, 216 k-points, spin-polarised): 13 s (bands at 62 k-points) and 25 s (bands at 194 k-points) on 16 vCPUs (AMD EPYC).", "PBEsol+U DFPT permittivity and Born charges with their ground state (12 atoms, 96 k-points, further k-points of its own for the field's response, spin-polarised): 30 s on 16 vCPUs (AMD EPYC).", "phono3py and FourPhonon, phonon Boltzmann transport with three-phonon scattering and randomly sampled four-phonon processes, after a fit of force constants to given forces (6 atoms, 2,178 three-phonon q-points): 7.4 min on 16 vCPUs (Intel Xeon).", "Together these used 12 vCPU-hours."]}}